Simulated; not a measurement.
{"formula": "RhPt12In3", "space_group": "P4/mmm", "property": "relaxed structure and formation energy", "method": {"name": "r²SCAN", "program": "our DFT code", "known_error": "On alloys and other crystals with few anions or none in our tests, it missed measured formation enthalpies by 0.05 eV per atom and volumes by 1.5% on average. Its competing phases and elements may have used any of our builds. Put on one zero, their energies agreed within 0.13 meV per atom in nine of ten, but about one magnetic run in fifty ended in another state."}, "notes": ["A learned potential took the relaxation's first steps, and DFT finished it. No distortion of lower symmetry was looked for, except any that an order of spins or orbitals brings, so the crystal may be unstable against one.", "The values with spin–orbit coupling rest on a further run, with no atom moved and the spins started along c. All the others leave it out. In our tests on six compounds, our DFT code and VASP differed by 0.01 eV per atom on average in the coupling's effect on the formation energy.", "The hull is built from a list of measured and predicted phases of these elements, in the same method. Most of those were relaxed by a learned potential and then loosely by DFT, which in a few left the potential's cell as it was.", "In our tests the cohesive energies of 22 transition metals missed by 0.4 eV per atom on average, and a compound carries its elements' errors in proportion.", "The states at the Fermi level are averaged over about 0.1 eV.", "A label such as Pt1 counts that element's sites, in the structure's order.", "The formation energy is relative to fcc Rh, fcc Pt and tetragonal In.", "Our list of phases has no other structure of this formula, so none was compared.", "The magnetic orders were compared without spin–orbit coupling, which is strong on Rh, and can change which is lowest.", "r²SCAN can give a metal moments that are too large, or that the real one lacks, and can choose the wrong order."], "caution": "Some of these results are doubtful; see the notes after them.", "structure": {"cell": {"a": 3.997, "c": 15.909}, "sites": [["Rh", "1a", 0, 0, 0], ["Pt", "1c", 0.5, 0.5, 0], ["Pt", "1d", 0.5, 0.5, 0.5], ["Pt", "2h", 0.5, 0.5, 0.246], ["Pt", "4i", 0, 0.5, 0.1198], ["Pt", "4i", 0, 0.5, 0.3733], ["In", "1b", 0, 0, 0.5], ["In", "2g", 0, 0, 0.2478]], "relaxed_in": "r²SCAN", "before_relaxation": {"source": "a calculated one from the Alexandria database", "space_group": "P4/mmm", "cell": {"a": 4.028, "c": 16.051}, "sites": [["Rh", "1a", 0, 0, 0], ["Pt", "1c", 0.5, 0.5, 0], ["Pt", "1d", 0.5, 0.5, 0.5], ["Pt", "2h", 0.5, 0.5, 0.246], ["Pt", "4i", 0, 0.5, 0.1201], ["Pt", "4i", 0, 0.5, 0.3733], ["In", "1b", 0, 0, 0.5], ["In", "2g", 0, 0, 0.2479]]}}, "values": {"formation_energy_eV_per_atom": -0.321, "energy_above_hull_meV_per_atom": 10, "cohesive_energy_eV_per_atom": 5.37, "band_gap_eV": 0.0, "states_at_fermi_level_per_eV_per_atom": 0.81, "unenhanced_sommerfeld_coefficient_mJ_per_K2_per_mol_of_atoms": 1.91, "density_g_per_cm3": 18.21, "volume_Å3_per_atom": 15.89, "magnetic_order": "ferromagnetic", "kind_of_order_is_decided_in_this_method": false, "net_moment_μB_per_formula_unit": 2.37, "formation_energy_with_spin_orbit_eV_per_atom": -0.297, "band_gap_with_spin_orbit_eV": 0.0, "states_at_fermi_level_with_spin_orbit_per_eV_per_atom": 0.76, "dimensions_of_bonding": 3, "is_polar": false, "nearest_neighbours_Å": {"Pt–Pt": 2.76, "Rh–Pt": 2.76, "Pt–In": 2.83}, "neighbours": {"Rh": "12 Pt (8 at 2.76 and 4 at 2.83 Å) [cuboctahedron]", "Pt1": "8 Pt at 2.76 Å and 4 Rh at 2.83 Å [cuboctahedron]", "Pt2, Pt3 and Pt5": "4 In at 2.83 to 2.84 Å and 8 Pt at 2.83 to 2.85 Å [cuboctahedron]", "Pt4": "2 Rh at 2.76 Å, 8 Pt (2 at 2.76 and 6 at 2.83 Å) and 2 In at 2.85 Å [cuboctahedron]", "In1 and In2": "12 Pt at 2.83 to 2.85 Å [cuboctahedron]"}, "shortest_distances_of_other_pairs_Å": {"Rh–In": 3.94, "Rh–Rh": 4.0, "In–In": 4.0}, "lowest_mixture_of_other_formulas": [{"formula": "Pt3In", "space_group": "Pm-3m", "share_of_atoms": 0.75, "formation_energy_eV_per_atom": -0.433, "structure_is_from": "the Materials Project"}, {"formula": "RhPt3", "space_group": "I4/mmm", "share_of_atoms": 0.25, "formation_energy_eV_per_atom": -0.025, "structure_is_from": "the Materials Project"}], "energy_above_that_mixture_meV_per_atom": 10}, "notes_on_the_results": {"notes": ["The relaxed crystal is itself among the listed phases, one from Alexandria.", "The magnetic order is undecided, since the lowest states are too close to rank with confidence."]}, "run_times": {"relaxation_and_ground_state": ["The learned potential PET-MAD, first guess at the structure, which DFT may not use (16 atoms): 12 s on 4 vCPUs (AMD EPYC).", "Our DFT code, r²SCAN single point, 2 runs (16 atoms): 17 s (32 k-points, spin-polarised) and 21 s (243 k-points, light settings) on 4 vCPUs (Intel Xeon).", "Our DFT code, r²SCAN single point, 13 runs (spin-polarised): from 10 s (16 atoms, 256 k-points, light settings) to 81 s (32 atoms, 576 k-points) on 16 vCPUs, summing to 7.1 min.", "Our DFT code, r²SCAN relaxation (16 atoms, 196 k-points, spin-polarised, 5 steps): 26 s on 16 vCPUs (Intel Xeon).", "Our DFT code, r²SCAN single point with band energies (16 atoms, 1,152 k-points, bands at 111 k-points, spin-polarised): 51 s on 16 vCPUs (AMD EPYC).", "Our DFT code, r²SCAN single point with density of states (16 atoms, 98 k-points, 784-point k-mesh for the density of states, spin-polarised): 26 s on 16 vCPUs (Intel Xeon).", "Our DFT code, r²SCAN+SOC single point with density of states (16 atoms, 98 k-points, 784-point k-mesh for the density of states): 74 s on 16 vCPUs (AMD EPYC).", "Together these used 2.7 vCPU-hours."]}}